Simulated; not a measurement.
{"formula": "MnVTe3", "space_group": "P2_1/m", "property": "magnetic ground state among collinear orders", "method": {"name": "r²SCAN+rVV10", "program": "dft", "known_error": "On metals of V to Ni other than oxides and halides in our tests, it told rightly whether a magnet has a net moment or is an antiferromagnet in 82 of 96, made strong magnets' net moments 14% too large on average, and gave moments to 13 of 22 that have no magnetic order. Its competing phases and elements may have used any of our builds. Put on one zero, their energies agreed within 0.13 meV per atom in nine of ten, but about one magnetic run in fifty ended in another state."}, "notes": ["The moments are spins alone, and a site's is that within a sphere whose radius is about 0.4 of its atom's shortest bond.", "A label such as Te1 counts that element's sites, in the structure's order.", "The values with spin–orbit coupling rest on a further run, with no atom moved and the spins started along c. All the others leave it out.", "The polarisation is averaged over about 0.1 eV.", "Moments that are too large can reverse the polarisation's sign, as they do in iron.", "In our tests, without rVV10, r²SCAN made most magnetic metals' net moments too large, a few by over half. A weak moment can be several times too large, and even a large one may not be real."], "caution": "Some of these results are doubtful; see the notes after them.", "values": {"magnetic_order": "ferromagnetic", "kind_of_order_is_decided_in_this_method": true, "net_moment_μB_per_formula_unit": 6.01, "magnetisation_T": 0.55, "site_moments_μB": {"Mn": 4.01, "V": 2.18, "Te1": -0.15, "Te2": -0.2, "Te3": -0.14}, "spin_polarisation_at_fermi_level_percent": 93, "with_spin_orbit": {"sizes_of_spin_moments_μB": {"Mn": 4.01, "V": 2.19, "Te": 0.16}, "net_spin_moment_μB_per_formula_unit": 6.06}, "without_it_on_the_same_k_points": {"sizes_of_spin_moments_μB": {"Mn": 4.01, "V": 2.18, "Te": 0.16}, "net_spin_moment_μB_per_formula_unit": 6.02}, "list_of_orders": [{"order": "parallel spins", "energy_meV_per_magnetic_atom": 0}, {"order": "spins opposed in none of the Mn–V pairs at 3.30 Å, all of the Mn–Mn pairs at 3.82 Å and none of the V–V pairs at 4.42 Å", "energy_meV_per_magnetic_atom": 36}, {"order": "spins opposed in none of the Mn–V pairs at 3.30 Å, all of the Mn–Mn pairs at 3.82 Å and all of the V–V pairs at 4.42 Å", "energy_meV_per_magnetic_atom": 59}, {"order": "Mn opposed to V (spins opposed in all of the Mn–V pairs at 3.30 Å, none of the Mn–Mn pairs at 3.82 Å and none of the V–V pairs at 4.42 Å)", "energy_meV_per_magnetic_atom": 63}]}, "structure": {"cell": {"a": 6.716, "b": 3.937, "c": 9.772, "beta": 101.98}, "sites": [["Mn", "2e", 0.1298, 0.25, 0.1614], ["V", "2e", 0.2958, 0.25, 0.5038], ["Te", "2e", 0.5351, 0.25, 0.3162], ["Te", "2e", 0.7505, 0.25, 0.999], ["Te", "2e", 0.964, 0.25, 0.6473]], "relaxed_in": "r²SCAN+rVV10", "starting_structure": "a calculated one, made by putting other elements into a structure from the Materials Project or the Crystallography Open Database and relaxing it with the learned potential PET-OMat"}, "ground_state": {"method": "r²SCAN+rVV10", "program": "dft", "energy_above_hull_meV_per_atom": 39}, "notes_on_the_results": {"notes": ["By their coarse meshes of k-points, the list's energies can be several meV off.", "This is the lowest state found from 25 collinear starts. The list's distances and energies, per Mn or V atom, are from rougher runs with fewer k-points, on the structure relaxed from parallel spins. With the two compared states relaxed and with the full k-points, the best other state lies 34 meV per Mn or V atom higher. The list leaves out further states, from +61 up.", "It isn't a half-metal: the minority spin has a gap of 0.52 eV, but the Fermi level lies 0.11 eV below it."]}}